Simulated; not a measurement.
{"series": "Permittivity and gap: rutile TiO₂, as a (110) film strained towards the lattice of SnO₂", "what_changes": "the share of the misfit", "about": "These values are gathered from the members' own records, and the series may have further members that aren't given here. A pair of members is compared in the methods that have both. The methods disagree on it if two put it in opposite orders, each by more than any stated margin, and it's otherwise too close to tell if one is within that margin. Signs are counted likewise. A percentage is null where the mean size is within the margin. Agreement between methods doesn't show that they're right.", "quantities": [{"quantity": "1000 over the static permittivity normal to the film", "methods_and_checks": ["DFT in VASP at 0 K, in small ordered cells, from structures that the learned potential PET-MAD proposed. Each functional has its own relaxations. A ferroelectric cell's permittivity is that of one frozen domain. So a dopant or strain that makes it more polar can lower it here, and yet raise it at room temperature, by bringing the Curie point nearer. No such permittivity has a check against measurements. Of the checks against measurements that bear on such cells, r²SCAN+rVV10 passed 1 and missed 3, as the members' records say. Undoped rutile TiO₂ is much too soft here. Its permittivity in r²SCAN+rVV10 is about 270 along a and 440 along c, against a measured 90 and 167 at room temperature, and 115 and 251 at 4 K (Samara and Peercy). So it probably turns polar too readily with strain or dopants. In PBEsol even the stress-free crystal distorts, by its vibration at (½, ½, ¼), which the real one doesn't."], "agreement": {"margin": 0.4, "all methods": {"on_each_pair's_order": {"agree": 6, "disagree": 0}}}}, {"quantity": "1000 over the mean static permittivity"}, {"quantity": "the permittivity between fields of ±1 MV/cm normal to the film", "methods_and_checks": ["DFT in VASP at 0 K, in small ordered cells, from structures that the learned potential PET-MAD proposed. Each functional has its own relaxations. Of the checks against measurements that bear on such cells, r²SCAN+rVV10 passed none and missed 1, as the members' records say."], "agreement": {"margin": 4.9, "all methods": {"on_each_pair's_order": {"agree": 6, "disagree": 0}}}}, {"quantity": "the gap, in eV", "methods_and_checks": ["DFT in VASP at 0 K, in small ordered cells, from structures that the learned potential PET-MAD proposed. Each functional has its own relaxations, but for the hybrids and any G₀W₀, which are on the r²SCAN+rVV10 structures. Of the checks against measurements that bear on such cells, HSE06 passed 1 and missed none, as the members' records say."], "agreement": {"margin": 0.02, "all methods": {"on_each_pair's_order": {"agree": 5, "disagree": 0, "too_close_to_tell": 1}}}}]}